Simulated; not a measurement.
{"formula": "CsNaVSe3", "space_group": "Cmcm", "property": "relaxed structure and formation energy", "method": {"name": "r²SCAN+rVV10", "program": "dft"}, "notes": ["A learned potential took the relaxation's first steps, and DFT finished it. No distortion of lower symmetry was looked for, except any that an order of spins or orbitals brings, so the crystal may be unstable against one.", "The hull is built from a list of measured and predicted phases of these elements, in the same method. Most of those were relaxed by a learned potential and then loosely by DFT, which in a few left the potential's cell as it was.", "In our tests the cohesive energies of 22 transition metals missed by 0.4 eV per atom on average, and a compound carries its elements' errors in proportion.", "A label such as Se1 counts that element's sites, in the structure's order.", "The formation energy is relative to bcc Cs, bcc Na, bcc V and trigonal Se.", "Our list of phases has no other structure of this formula, so none was compared.", "Without a U, the gap in r²SCAN+rVV10 of a compound with moments on an open d shell can be several times too narrow.", "r²SCAN+rVV10 can choose the wrong magnetic order, or give one to a crystal that really has none."], "caution": "Some of these results are doubtful; see the notes after them.", "values": {"formation_energy_eV_per_atom": -1.183, "energy_above_hull_meV_per_atom": 37, "cohesive_energy_eV_per_atom": 3.67, "band_gap_eV": 0.95, "gap_is_direct": false, "least_direct_gap_eV": 1.08, "density_g_per_cm3": 4.23, "volume_Å3_per_atom": 29.0, "magnetic_order": "ferromagnetic", "kind_of_order_is_decided_in_this_method": false, "net_moment_μB_per_formula_unit": 1.0, "dimensions_of_bonding": 3, "is_polar": false, "nearest_neighbours_Å": {"V–Se": 2.25, "Na–Se": 2.81, "Cs–Se": 3.54}, "neighbours": {"Cs": "12 Se at 3.54 to 4.31 Å, 1 V at 4.04 Å and 3 Na (1 at 4.13 and 2 at 4.33 Å) [distorted CsSe₁₂ cuboctahedron]", "Na": "5 Se (1 at 2.81 and 4 at 2.88 Å) [NaSe₅ square pyramid]", "V": "5 Se (1 at 2.25 and 4 at 2.50 Å) [VSe₅ square pyramid]", "Se1": "1 V at 2.25 Å, 1 Na at 2.81 Å and 4 Cs (2 at 3.54 and 2 at 3.74 Å)", "Se2": "2 V at 2.50 Å (100° apart), 2 Na at 2.88 Å and 4 Cs (2 at 4.07 and 2 at 4.31 Å)"}, "shortest_distances_of_other_pairs_Å": {"V–V": 3.83, "Na–Na": 3.89}, "lowest_mixture_of_other_formulas": [{"formula": "Cs2NaVSe4", "space_group": "P2_1/m", "share_of_atoms": 0.667, "formation_energy_eV_per_atom": -1.256, "structure_is_by_analogy": true}, {"formula": "NaVSe2", "space_group": "C2/m", "share_of_atoms": 0.333, "formation_energy_eV_per_atom": -1.148, "structure_is_by_analogy": true}], "energy_above_that_mixture_meV_per_atom": 37}, "structure": {"cell": {"a": 7.45, "b": 13.233, "c": 7.061}, "sites": [["Cs", "4c", 0, 0.2495, 0.25], ["Na", "4c", 0, 0.5615, 0.25], ["V", "4c", 0, 0.9438, 0.25], ["Se", "4c", 0, 0.7736, 0.25], ["Se", "8e", 0.2153, 0, 0]], "relaxed_in": "r²SCAN+rVV10", "before_relaxation": {"source": "a calculated one, made by putting other elements into a structure from the Materials Project or the Crystallography Open Database and relaxing it with the learned potential PET-OMat", "space_group": "Cmcm", "cell": {"a": 7.558, "b": 13.801, "c": 7.106}, "sites": [["Cs", "4c", 0, 0.2387, 0.25], ["Na", "4c", 0, 0.566, 0.25], ["V", "4c", 0, 0.9435, 0.25], ["Se", "4c", 0, 0.7783, 0.25], ["Se", "8e", 0.212, 0, 0]]}}, "notes_on_the_results": {"notes": ["Through its 5 Se, Na shares edges with 2 Na and 2 V, and corners with 5 V. Through its 5 Se, V shares edges with 2 Na and 2 V, and corners with 5 Na. That count leaves out Cs.", "The magnetic order is undecided, since the lowest states are too close to rank with confidence.", "The gap depends on the order: in r²SCAN+rVV10 and on the same k-points, another state, with opposed spins and no net moment, has a gap that is 0.09 eV wider.", "The band gap is indirect, from a point near k = (0.46, 0, 0.37) to a point near k = (0.21, 1, 0). Both edges of the gap belong to the majority spin. The least direct gap within one spin lies at a point near k = (0.25, 1, 0). Here k is in the reciprocal axes of the conventional cell."], "on_the_method": {"known_error": "On compounds with a large volume per atom in our tests, it missed measured formation enthalpies by 0.06 eV per atom and volumes by 1.7% on average. Its competing phases and elements may have used any of our builds. Put on one zero, their energies agreed within 0.13 meV per atom in nine of ten, but about one magnetic run in fifty ended in another state."}}, "run_times": {"relaxation_and_ground_state": ["r²SCAN+rVV10 single point, 7 runs (12 atoms): from 11 s (36 k-points, light settings) to 28 s (36 k-points, spin-polarised) on 4 vCPUs (Intel Xeon), summing to 2.2 min.", "r²SCAN+rVV10 single point, 11 runs (spin-polarised): from 10 s (24 atoms, 18 k-points, light settings) to 33 s (24 atoms, 96 k-points) on 16 vCPUs (Intel Xeon), summing to 3.6 min.", "r²SCAN+rVV10 relaxation (12 atoms, 72 k-points, spin-polarised, 6 steps): 24 s on 16 vCPUs (Intel Xeon).", "r²SCAN+rVV10 single point with band energies, 2 runs (12 atoms, 192 k-points, spin-polarised): 32 s (bands at 39 k-points) and 48 s (bands at 87 k-points) on 16 vCPUs (Intel Xeon).", "Together these used 95 vCPU-minutes."]}}